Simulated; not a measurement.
{"formula": "Ta2NbMo8", "space_group": "C2/m", "property": "Bader charges", "method": {"name": "r²SCAN, with Bader's analysis of the density", "program": "our DFT code", "known_error": "In our tests on over 100 crystals, our DFT code's and VASP's mean charges of an element differed by 0.01 e in the median, and by about 0.3 e at most, in perchlorates, where our DFT code's match a calculation with all the electrons."}, "notes": ["Sites are numbered by element in the order of the structure's list, and are given only where an element's atoms differ by 0.05 e or more.", "A Bader charge is not an oxidation state: in a salt it's usually smaller, and in an alloy it also counts how the atoms share the space.", "Our own script averages the atoms' charges, and gives any maximum of the density on a bond between two like atoms of a non-metal or metalloid to those atoms.", "Electrons between the atoms, as in an electride, count as an atom's unless the density has a maximum there.", "The values leave out spin–orbit coupling."], "structure": {"cell": {"a": 16.27, "b": 3.187, "c": 7.134, "beta": 105.51}, "sites": [["Ta", "4i", 0.2735, 0, 0.3584], ["Nb", "2a", 0, 0, 0], ["Mo", "4i", 0.0894, 0, 0.4531], ["Mo", "4i", 0.1804, 0, 0.9127], ["Mo", "4i", 0.3638, 0, 0.819], ["Mo", "4i", 0.4544, 0, 0.2768]], "relaxed_in": "r²SCAN", "starting_structure": "a calculated one from the Alexandria database"}, "values": {"mean_charges_e": {"Ta": 0.47, "Nb": 0.65, "Mo": -0.2}, "charges_of_unlike_sites_e": {"Mo1": -0.18, "Mo2": -0.17, "Mo3": -0.29, "Mo4": -0.15}, "mean_basin_volumes_Å3": {"Ta": 15.6, "Nb": 14.5, "Mo": 16.6}}, "ground_state": {"method": "r²SCAN", "program": "our DFT code", "energy_above_hull_meV_per_atom": 26, "magnetic_order": "none"}, "run_times": {"this_property": ["Our DFT code, r²SCAN single point with Bader charges (11 atoms, 560 k-points): 24 s on 16 vCPUs (AMD EPYC)."]}}